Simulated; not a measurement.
{"formula": "Ca3Ta2O8", "space_group": "I4_1/a", "property": "relaxed structure and formation energy", "method": {"name": "r²SCAN", "program": "dft", "known_error": "On oxides and halides in our tests, it missed measured formation enthalpies by 0.07 eV per atom and volumes by 1% on average. Its competing phases and elements may have used any of our builds. Put on one zero, their energies agreed within 0.13 meV per atom in nine of ten, but about one magnetic run in fifty ended in another state."}, "notes": ["A learned potential took the relaxation's first steps, and DFT finished it. No distortion of lower symmetry was looked for, except any that an order of spins or orbitals brings, so the crystal may be unstable against one.", "The values with spin–orbit coupling rest on a further run, with no atom moved. All the others leave it out.", "The hull is built from a list of measured and predicted phases of these elements, in the same method. Most of those were relaxed by a learned potential and then loosely by DFT, which in a few left the potential's cell as it was.", "In our tests the cohesive energies of 22 transition metals missed by 0.4 eV per atom on average, and a compound carries its elements' errors in proportion.", "A label such as Ca1 counts that element's sites, in the structure's order.", "The formation energy is relative to fcc Ca, bcc Ta and O₂ molecules.", "The relaxed crystal is itself among the listed phases, one from the Materials Project.", "In a wide-gap oxide of Ti, V, Nb, Ta, Mo or W, the gap in r²SCAN is typically 0 to 15% below the measured edge of absorption, by our tests."], "values": {"formation_energy_eV_per_atom": -3.311, "energy_above_hull_meV_per_atom": 25, "cohesive_energy_eV_per_atom": 6.76, "band_gap_eV": 4.75, "gap_is_direct": true, "least_direct_gap_eV": 4.75, "density_g_per_cm3": 5.93, "volume_Å3_per_atom": 13.14, "magnetic_order": "none", "formation_energy_with_spin_orbit_eV_per_atom": -3.309, "band_gap_with_spin_orbit_eV": 4.71, "least_direct_gap_with_spin_orbit_eV": 4.73, "dimensions_of_bonding": 3, "is_polar": false, "nearest_neighbours_Å": {"Ta–O": 1.88, "Ca–O": 2.17}, "neighbours": {"Ca1": "4 O at 2.17 Å [CaO₄ tetrahedron, angles 107 to 116°]", "Ca2": "8 O (4 at 2.50 and 4 at 2.54 Å)", "Ca3": "7 O at 2.21 to 2.60 Å", "Ta": "6 O at 1.88 to 2.20 Å [TaO₆ octahedron, uneven bonds, angles 72 to 106°]", "O1": "2 Ta at 2.01 and 2.20 Å and 2 Ca at 2.17 and 2.49 Å", "O2 and O3": "1 Ta at 1.88 to 1.91 Å and 3 Ca at 2.21 to 2.60 Å", "O4": "2 Ta at 1.96 and 2.12 Å (143° apart) and 2 Ca at 2.52 and 2.58 Å"}, "shortest_distances_of_other_pairs_Å": {"Ca–Ca": 3.32, "Ca–Ta": 3.38, "Ta–Ta": 3.41}, "lowest_mixture_of_other_formulas": [{"formula": "Ca4Ta2O9", "space_group": "P2_1/c", "share_of_atoms": 0.577, "formation_energy_eV_per_atom": -3.342, "structure_is_from": "the Materials Project"}, {"formula": "Ca2Ta2O7", "space_group": "P2_1", "share_of_atoms": 0.423, "formation_energy_eV_per_atom": -3.328, "structure_is_by_analogy": true}], "energy_above_that_mixture_meV_per_atom": 25}, "structure": {"origin_choice": 2, "cell": {"a": 11.668, "c": 10.036}, "sites": [["Ca", "4a", 0, 0.25, 0.125], ["Ca", "4b", 0, 0.25, 0.625], ["Ca", "16f", 0.128, 0.0488, 0.4001], ["Ta", "16f", 0.0806, 0.0565, 0.8742], ["O", "16f", 0.0397, 0.4019, 0.0099], ["O", "16f", 0.0393, 0.4375, 0.7452], ["O", "16f", 0.0546, 0.3869, 0.4437], ["O", "16f", 0.187, 0.4616, 0.2295]], "relaxed_in": "r²SCAN", "before_relaxation": {"source": "a calculated one from the Materials Project", "space_group": "I4_1/a", "origin_choice": 2, "cell": {"a": 11.79, "c": 10.13}, "sites": [["Ca", "4a", 0, 0.25, 0.125], ["Ca", "4b", 0, 0.25, 0.625], ["Ca", "16f", 0.1267, 0.0494, 0.4006], ["Ta", "16f", 0.0807, 0.055, 0.8748], ["O", "16f", 0.0392, 0.4019, 0.0108], ["O", "16f", 0.04, 0.4403, 0.7469], ["O", "16f", 0.055, 0.3852, 0.4452], ["O", "16f", 0.1873, 0.4618, 0.23]]}}, "notes_on_the_results": {"notes": ["Through its 4 O, Ca1 shares corners with 4 Ca (Ca–O–Ca 114°) and 8 Ta. Through its 8 O, Ca2 shares edges with 8 Ca and 4 Ta. Through its 7 O, Ca3 shares edges with 5 Ca and 4 Ta, and corners with 1 Ca and 2 Ta. Through its 6 O, Ta shares edges with 5 Ca and 1 Ta, and corners with 4 Ca and 2 Ta (Ta–O–Ta 143°).", "Learned potentials relaxed some other structures of this formula and put them higher, and DFT didn't calculate them, so one may still be lower. The nearest are in space groups C2/c and Cmce, and are estimated to lie about 30 and 65 meV per atom higher.", "No moments survive from a start with parallel spins.", "The band gap is direct, at Γ."]}, "run_times": {"relaxation_and_ground_state": ["The learned potential PET-MAD, first guess at the structure, which DFT may not use (52 atoms): 21 s on 4 vCPUs (AMD EPYC).", "r²SCAN single point, 3 runs (52 atoms): from 17 s (2×2×2 k-mesh) to 84 s (3×3×3 k-mesh, spin-polarised) on 4 vCPUs (Intel Xeon), summing to 2.4 min.", "r²SCAN relaxation (52 atoms, 3×3×3 k-mesh, 5 steps): 15 s on 16 vCPUs (Intel Xeon).", "r²SCAN single point with band energies, 3 runs (52 atoms, 3×3×3 k-mesh): from 21 s (bands at 6 k-points) to 3.1 min (bands at 33 k-points) on 4 vCPUs (AMD EPYC), summing to 5.8 min.", "r²SCAN+SOC single point with band energies (52 atoms, 2×2×2 k-mesh, bands at 10 k-points): 36 s on 16 vCPUs (AMD EPYC).", "Together these used 48 vCPU-minutes."]}}